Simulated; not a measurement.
{"formula": "NiIr5Ga6", "space_group": "P2/m", "property": "relaxed structure and formation energy", "method": {"name": "r²SCAN", "program": "our DFT code", "known_error": "On alloys and other crystals with few anions or none in our tests, it missed measured formation enthalpies by 0.05 eV per atom and volumes by 1.5% on average. Its competing phases and elements may have used any of our builds. Put on one zero, their energies agreed within 0.13 meV per atom in nine of ten, but about one magnetic run in fifty ended in another state."}, "notes": ["A learned potential took the relaxation's first steps, and DFT finished it. No distortion of lower symmetry was looked for, except any that an order of spins or orbitals brings, so the crystal may be unstable against one.", "The values with spin–orbit coupling rest on a further run, with no atom moved. All the others leave it out. In our tests on six compounds, our DFT code and VASP differed by 0.01 eV per atom on average in the coupling's effect on the formation energy.", "The hull is built from a list of measured and predicted phases of these elements, in the same method. Most of those were relaxed by a learned potential and then loosely by DFT, which in a few left the potential's cell as it was.", "In our tests the cohesive energies of 22 transition metals missed by 0.4 eV per atom on average, and a compound carries its elements' errors in proportion.", "The states at the Fermi level are averaged over about 0.1 eV.", "A label such as Ir1 counts that element's sites, in the structure's order.", "The formation energy is relative to ferromagnetic fcc Ni, fcc Ir and α-Ga.", "Our list of phases has no other structure of this formula, so none was compared."], "values": {"formation_energy_eV_per_atom": -0.41, "energy_above_hull_meV_per_atom": 30, "cohesive_energy_eV_per_atom": 5.19, "band_gap_eV": 0.0, "states_at_fermi_level_per_eV_per_atom": 0.29, "unenhanced_sommerfeld_coefficient_mJ_per_K2_per_mol_of_atoms": 0.69, "density_g_per_cm3": 14.59, "volume_Å3_per_atom": 13.64, "magnetic_order": "none", "formation_energy_with_spin_orbit_eV_per_atom": -0.387, "band_gap_with_spin_orbit_eV": 0.0, "states_at_fermi_level_with_spin_orbit_per_eV_per_atom": 0.3, "dimensions_of_bonding": 3, "is_polar": false, "nearest_neighbours_Å": {"Ir–Ga": 2.59, "Ni–Ga": 2.59}, "neighbours": {"Ni": "8 Ga (4 at 2.59 and 4 at 2.60 Å) and 4 Ir (2 at 2.84 and 2 at 2.91 Å)", "Ir1": "8 Ga (4 at 2.60 and 4 at 2.63 Å), 2 Ir at 2.89 Å and 2 Ni at 2.91 Å", "Ir2": "8 Ga (4 at 2.59, 2 at 2.63 and 2 at 2.64 Å), 1 Ni at 2.84 Å and 3 Ir (2 at 2.91 and 1 at 3.03 Å)", "Ir3": "8 Ga (2 at 2.61, 4 at 2.62 and 2 at 2.65 Å) and 4 Ir (1 at 2.89, 2 at 2.91 and 1 at 2.93 Å)", "Ga1": "6 Ir (2 at 2.59, 2 at 2.63 and 2 at 2.65 Å), 2 Ni at 2.60 Å and 4 Ga (3 at 2.85 and 1 at 2.96 Å)", "Ga2": "7 Ir at 2.59 to 2.64 Å, 1 Ni at 2.59 Å and 4 Ga at 2.85 to 3.01 Å"}, "lowest_mixture_of_other_formulas": [{"formula": "IrGa", "space_group": "C2/m", "share_of_atoms": 0.733, "formation_energy_eV_per_atom": -0.441, "structure_is_by_analogy": true}, {"formula": "Ir3Ga5", "space_group": "P-4n2", "share_of_atoms": 0.133, "formation_energy_eV_per_atom": -0.517, "structure_is_from": "the Materials Project"}, {"formula": "Ni5Ga3", "space_group": "Cmmm", "share_of_atoms": 0.133, "formation_energy_eV_per_atom": -0.359, "structure_is_from": "the Materials Project"}], "energy_above_that_mixture_meV_per_atom": 30}, "structure": {"cell": {"a": 4.341, "b": 5.818, "c": 6.645, "beta": 102.77}, "sites": [["Ni", "1a", 0, 0, 0], ["Ir", "1b", 0, 0.5, 0], ["Ir", "2m", 0.3182, 0, 0.6702], ["Ir", "2n", 0.3235, 0.5, 0.6642], ["Ga", "2j", 0.5, 0.2453, 0], ["Ga", "4o", 0.1758, 0.2482, 0.3289]], "relaxed_in": "r²SCAN", "before_relaxation": {"source": "a calculated one from the Alexandria database", "space_group": "P2/m", "cell": {"a": 4.384, "b": 5.896, "c": 6.728, "beta": 103.31}, "sites": [["Ni", "1a", 0, 0, 0], ["Ir", "1b", 0, 0.5, 0], ["Ir", "2m", 0.3216, 0, 0.6702], ["Ir", "2n", 0.3249, 0.5, 0.6646], ["Ga", "2j", 0.5, 0.2452, 0], ["Ga", "4o", 0.1737, 0.2479, 0.329]]}}, "notes_on_the_results": {"notes": ["The IrGa in the mixture lies 11 meV per atom below a measured form, which is in space group Pm-3m (COD 1523837).", "The relaxed crystal is itself among the listed phases, one from Alexandria.", "No lower state came from starting with parallel or opposed spins. The first, coarse run had moments, which died in the relaxation."]}, "run_times": {"relaxation_and_ground_state": ["The learned potential PET-OMat, first guess at the structure, which DFT may not use (12 atoms): 11 s on 4 vCPUs (AMD EPYC).", "Our DFT code, r²SCAN single point, 3 runs (12 atoms): from 16 s (192 k-points, light settings) to 18 s (60 k-points, spin-polarised) on 4 vCPUs (AMD EPYC), summing to 51 s.", "Our DFT code, r²SCAN single point, 9 runs: from 9 s (12 atoms, 192 k-points, spin-polarised, light settings) to 26 s (24 atoms, 96 k-points, spin-polarised, light settings) on 16 vCPUs (AMD EPYC), summing to 2.8 min.", "Our DFT code, r²SCAN relaxation, 3 runs (12 atoms): from 28 s (546 k-points, 4 steps) to 36 s (270 k-points, spin-polarised, 7 steps) on 16 vCPUs (AMD EPYC), summing to 1.7 min.", "Our DFT code, r²SCAN single point with band energies (12 atoms, 270 k-points, bands at 416 k-points): 25 s on 16 vCPUs (Intel Xeon).", "Our DFT code, r²SCAN single point with density of states (12 atoms, 126 k-points, 1,008-point k-mesh for the density of states): 13 s on 16 vCPUs (AMD EPYC).", "Our DFT code, r²SCAN+SOC single point with density of states (12 atoms, 126 k-points, 1,008-point k-mesh for the density of states): 71 s on 16 vCPUs (Intel Xeon).", "Together these used 1.7 vCPU-hours."]}}